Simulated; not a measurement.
{"formula": "Ti3VO8", "space_group": "C222", "property": "lattice thermal conductivity", "of": {"temperature_K": 300}, "method": {"name": "harmonic phonons by finite displacements in r²SCAN+U", "program": "Our DFT code for the forces and phonopy 4.13 for the interpolation, with our own scripts for the force constants and sums", "known_error": "In our tests of r²SCAN, 11 of 136 crystals with a measured structure had an imaginary mode, and in 7 crystals whose lowest mode was at 20i to 73i cm⁻¹, VASP's lay within 9 cm⁻¹ of it."}, "notes": ["Wavevectors q are in the reciprocal axes of the conventional cell.", "The remaining notes are on the crystal's structure and ground state.", "r²SCAN+U can choose the wrong magnetic order, or give one to a crystal that really has none.", "A U can give moments to a compound with one d electron that really has none, as it does the metal SrVO₃, and VO₂, whose ions really pair."], "caution": "The crystal's structure or ground state is in some doubt; see the notes after the results.", "values": {"conductivity_W_per_m_K": null}, "structure": {"cell": {"a": 5.329, "b": 9.01, "c": 5.727}, "sites": [["Ti", "2a", 0, 0, 0], ["Ti", "4k", 0.25, 0.25, 0.7541], ["V", "2d", 0, 0, 0.5], ["O", "4g", 0, 0.2217, 0], ["O", "4h", 0, 0.2113, 0.5], ["O", "8l", 0.2388, 0.0347, 0.7508]], "relaxed_in": "r²SCAN+U (U = 1.4 eV on Ti and 1 eV on V)", "starting_structure": "a calculated one from the Alexandria database"}, "ground_state": {"method": "r²SCAN+U", "program": "our DFT code", "energy_above_hull_meV_per_atom": 109, "magnetic_order": "ferromagnetic", "kind_of_order_is_decided_in_this_method": false}, "notes_on_the_results": {"notes": ["No conductivity was calculated, since the Boltzmann equation needs every phonon to be real.", "There are imaginary modes at 5 of the 6 wavevectors that were calculated. The lowest calculated mode is 57i cm⁻¹ at q = (1/2, 1/2, 0). It has 69% of its kinetic energy on Ti and 25% on V. Ti moves furthest. So the crystal would distort at 0 K, unless zero-point motion prevents it. Heat can make such a structure stable, which harmonic phonons can't show.", "The remaining notes are on the crystal's structure and ground state.", "The magnetic order is undecided, since the lowest states are too close to rank with confidence.", "The gap depends on the order: in r²SCAN+U and on the same k-points, another state, with opposed spins and no net moment, has a gap that is 0.09 eV wider."]}, "run_times": {"this_property": ["Our DFT code, r²SCAN+U single point (12 atoms, 6×6×6 k-mesh, spin-polarised): 56 s on 4 vCPUs (AMD EPYC).", "Our DFT code, r²SCAN+U single point, 90 runs (spin-polarised): from 23 s (12 atoms, 6×6×6 k-mesh) to 97 s (24 atoms, 108 k-points) on 16 vCPUs (AMD EPYC), summing to 78 min.", "Our DFT code, PBEsol+U single point, 5 runs (12 atoms, spin-polarised): from 9 s (48 k-points, light settings) to 32 s (7×7×7 k-mesh) on 4 vCPUs (AMD EPYC), summing to 75 s.", "Our DFT code, PBEsol+U search for the lowest filling of the orbitals, 2 runs (12 atoms, 3×3×3 k-mesh, spin-polarised, light settings): 6 to 24 s each on 4 vCPUs (AMD EPYC).", "Our DFT code, PBEsol+U relaxation (12 atoms, 60 k-points, spin-polarised, 6 steps): 19 s on 4 vCPUs (AMD EPYC).", "Our DFT code, PBEsol+U single point with band energies (12 atoms, 7×7×7 k-mesh, bands at 79 k-points, spin-polarised): 15 s on 16 vCPUs (AMD EPYC).", "Our DFT code, PBEsol+U single point with band energies, 2 runs (12 atoms, 7×7×7 k-mesh, spin-polarised): 27 s (bands at 5 k-points) and 28 s (bands at 16 k-points) on 4 vCPUs (AMD EPYC).", "Our DFT code, PBEsol+U DFPT permittivity and Born charges with their ground state (12 atoms, 180 k-points, 360-point k-mesh for the field's response in a reduced basis, 10×10×10 k-mesh for the sum of the electric susceptibility, spin-polarised): 3.1 min on 16 vCPUs (AMD EPYC).", "phonopy, phonon spectrum and thermal properties from given force constants (12 atoms): 4 s on 4 vCPUs (AMD EPYC).", "phonopy, phonon density of states from given force constants (12 atoms): 3 s on 4 vCPUs (AMD EPYC).", "Together these used 22 vCPU-hours."]}}